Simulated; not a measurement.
{"formula": "La2Ag5Al3", "space_group": "P-4m2", "property": "optical response and colour of a metal", "method": {"name": "r²SCAN", "program": "dft", "known_error": "In our tests on 21 metals, its reflectance near 633 nm missed the measured one by 4 percentage points in the median, but by 19 to 28 in copper, TiN and AuAl₂, and in an earlier test by 38 in VN."}, "notes": ["The spectrum is that of independent particles, without local fields or spin–orbit coupling. The free electrons' damping isn't calculated, but taken as 0.1 eV. The transitions between bands are smeared by 0.1 eV, and their lifetimes, which would smooth peaks and dips, are left out.", "A reflectance is a flat surface's at normal incidence, and the colour is that of its mirror reflection in daylight. They and ε are means over polarisations. The film is free-standing and has that mean ε, and the sunlight is AM1.5G. The sphere is far smaller than the wavelength, and a value for a range is a mean over photon energy.", "r²SCAN puts the filled d bands of Ag too high, so any transitions from them begin too low, in a true metal by some tenths of an eV. r²SCAN misplaces the f levels of La, so the transitions from or to them are unreliable.", "The lowest plasmon is taken as the first energy at which ε₁ rises through zero with an ε₂ under 2, or under 5 if that zero is sharp. The strongest peak of energy loss can lie far higher. Over 8 eV ε₁ often grazes zero, so the plasmon can be many eV wide, and another zero could have counted. Its energy hasn't been tested against measurement."], "structure": {"cell": {"a": 4.36, "c": 11.483}, "sites": [["La", "2g", 0, 0.5, 0.2605], ["Ag", "1a", 0, 0, 0], ["Ag", "1b", 0.5, 0.5, 0], ["Ag", "1c", 0.5, 0.5, 0.5], ["Ag", "2g", 0, 0.5, 0.8514], ["Al", "1d", 0, 0, 0.5], ["Al", "2g", 0, 0.5, 0.6299]], "relaxed_in": "r²SCAN", "starting_structure": "a calculated one from the Alexandria database"}, "values": {"unscreened_plasma_energy_of_free_electrons_eV": 3.65, "least_unscreened_plasma_energy_over_polarisations_eV": 2.92, "polarisation_of_plasmon_and_onset": "across c", "lowest_plasmon_eV": 10.69, "interband_onset_eV": null, "reflectance_percent": {"450 nm": 48, "550 nm": 59, "633 nm": 67, "650 nm": 67}, "permittivity_at_633_nm": {"ε1": -11, "ε2": 16}, "interband_ε2": {"0.5 eV": 62, "0.75 eV": 49, "1 eV": 36, "1.25 eV": 31, "1.5 eV": 26, "2 eV": 15, "3 eV": 8.8, "5 eV": 6.4}, "plasmonic_quality_−ε1/ε2_at_633_nm": 0.69, "colour_CIELAB": {"L*": 82, "a*": 2, "b*": 11, "C*": 11}, "sunlight_absorbed_by_an_opaque_piece_percent": 37, "daylight_through_a_10_nm_film_percent": 33, "width_of_hyperbolic_range_eV": 0.0, "absorption_of_a_small_sphere_in_water_um2_per_um3": {"400 to 700 nm": 23, "700 to 1350 nm": 4.9}, "mean_interband_ε2_from_800_to_2500_nm": 39}, "ground_state": {"method": "r²SCAN", "program": "dft", "energy_above_hull_meV_per_atom": 72, "magnetic_order": "none"}, "notes_on_the_results": {"notes": ["The free electrons' plasma energy is 3.65 eV (4.0 across c and 2.9 along c). The plasmon is given for light polarised across c, where the crystal conducts best. With the transitions between bands, the lowest plasmon lies at 10.69 eV, where that polarisation's ε₁ rises through zero and ε₂, with the free electrons' part, is 0.90.", "For light polarised across c, the ε₂ of the transitions between bands is already over 1 at 0.3 eV, the lowest energy that is looked at, so no onset is given. A clear window, in which it stays under 1 just above the plasmon, is looked for only where the plasmon lies under 5 eV.", "Between 0.5 and 5 eV, a small sphere of it in water absorbs with its most prominent peak at 3.64 eV, where its cross-section for each volume is 50 μm² per μm³ and ε is −2.0 + 7.2i for the polarisation that absorbs most. By 5 eV that cross-section has risen further, to 80. The sphere's plasmon needs ε₁ near −3.5 and a small ε₂.", "From 3.65 eV to 4.36 eV, ε₁ is negative for one polarisation and positive for another, and that is the widest of several such stretches. But to count as hyperbolic it has to be larger in size than ε₂ in both, and no such range is 0.05 eV wide. Within that stretch it comes nearest at 3.99 eV, where ε is −1.8 + 8.8i across c and 1.9 + 9.3i along c."]}, "run_times": {"this_property": ["r²SCAN single point with independent-particle optics (10 atoms, 294 k-points, 147-point k-mesh for the optics, 151 bands, k·p interpolation between the k-points): 2.4 min on 4 vCPUs (Intel Xeon)."]}}